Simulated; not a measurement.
{"formula": "C26H30I6N4S2", "space_group": "P-1", "property": "orbital make-up of the electronic states", "method": {"name": "r²SCAN+rVV10, with Löwdin's projections of the states", "program": "our DFT code", "known_error": "In our tests on 61 crystals, our DFT code and VASP agreed within 0.05 eV on a centre and 1 point on a share nine times in ten, but another choice of orbitals often changes a share by 10 to 60% of itself, and typically moves a centre by 0.1 eV, or by 0.3 for an early metal's d and 0.7 for a metal's p."}, "notes": ["Our DFT code projects the states on free atoms' orbitals, made orthogonal by Löwdin's method, and our own script averages over energy, so counts and shares are approximate.", "A shell's centre is the mean energy of the middle 80% of its filled states, over all its element's atoms, and its marks are the means around their 10% and 90% points. Its count includes its share of the bonds, so a formally empty shell has one too.", "Energies are from the valence-band top, and states are counted down to −12 eV. A shell may have gaps between its marks, so its centre is a mean and needn't be a level. Weight in a distant band can pull a mark far out, and the centre too.", "The shares of the highest filled and the lowest empty state are means over any states that are degenerate with them. Those within 0.3 eV can differ, since a flatter band nearby can outweigh that state.", "The rest of the states lies in shells that aren't named, such as most elements' outer s, or in no orbital, as between the atoms.", "These states are calculated without spin–orbit coupling, which would split I 5p.", "The remaining notes are on the crystal's structure and ground state.", "In a crystal of molecules, the gap in r²SCAN+rVV10 was typically 35 to 45% narrower than by G₀W₀ in our tests.", "With spin–orbit coupling a gap in r²SCAN+rVV10 is usually too narrow, so it needn't be nearer the real one than the gap without."], "caution": "Some of these results are doubtful; see the notes after them.", "values": {"filled_shells": {"C 2p": {"electrons_per_atom": 2.8, "centre_eV": -5.29, "lower_mark_eV": -9.4, "upper_mark_eV": -2.1}, "H 1s": {"electrons_per_atom": 0.7, "centre_eV": -5.57, "lower_mark_eV": -10.1, "upper_mark_eV": -2.8}, "N 2p": {"electrons_per_atom": 3.2, "centre_eV": -4.97, "lower_mark_eV": -9.4, "upper_mark_eV": -1.4}, "S 3p": {"electrons_per_atom": 3.6, "centre_eV": -3.96, "lower_mark_eV": -8.2, "upper_mark_eV": -1.1}, "I 5p": {"electrons_per_atom": 5.2, "centre_eV": -1.1, "lower_mark_eV": -3.3, "upper_mark_eV": -0.1}}, "shares_within_0.3_eV_of_the_valence_band_top_percent": {"I 5p": 94, "C 2p": 3, "N 2p": 1, "the rest": 1}, "shares_within_0.3_eV_of_the_conduction_band_bottom_percent": {"I 5p": 45, "C 2p": 36, "N 2p": 11, "S 3p": 1, "H 1s": 1, "the rest": 5}, "shares_of_the_highest_filled_state_percent": {"I 5p": 95, "C 2p": 4, "the rest": 1}, "shares_of_the_lowest_empty_state_percent": {"I 5p": 70, "C 2p": 16, "N 2p": 5, "S 3p": 2, "H 1s": 1, "the rest": 6}}, "structure": {"cell": {"a": 8.78, "b": 9.009, "c": 11.944, "alpha": 71.74, "beta": 86.3, "gamma": 68.12}, "sites": [["C", "2i", 0.0156, 0.3305, 0.4463], ["C", "2i", 0.0236, 0.1881, 0.5554], ["C", "2i", 0.042, 0.924, 0.76], ["C", "2i", 0.0765, 0.9164, 0.2516], ["C", "2i", 0.0845, 0.7857, 0.3543], ["C", "2i", 0.1405, 0.0281, 0.5687], ["C", "2i", 0.1503, 0.8951, 0.671], ["C", "2i", 0.177, 0.906, 0.1517], ["C", "2i", 0.2156, 0.3517, 0.8863], ["C", "2i", 0.2354, 0.0453, 0.9593], ["C", "2i", 0.258, 0.7242, 0.7032], ["C", "2i", 0.3252, 0.1669, 0.9373], ["C", "2i", 0.3232, 0.4559, 0.8612], ["H", "2i", 0.0458, 0.2873, 0.369], ["H", "2i", 0.1055, 0.5683, 0.57], ["H", "2i", 0.1065, 0.3832, 0.4548], ["H", "2i", 0.1233, 0.3909, 0.9481], ["H", "2i", 0.1766, 0.6612, 0.3644], ["H", "2i", 0.15, 0.3728, 0.8044], ["H", "2i", 0.1491, 0.0853, 0.8838], ["H", "2i", 0.2246, 0.0058, 0.4998], ["H", "2i", 0.2746, 0.7872, 0.1516], ["H", "2i", 0.3232, 0.9181, 0.9662], ["H", "2i", 0.3544, 0.6666, 0.6511], ["H", "2i", 0.3885, 0.1465, 0.02], ["H", "2i", 0.3848, 0.4401, 0.9433], ["H", "2i", 0.4163, 0.4165, 0.8004], ["H", "2i", 0.4194, 0.134, 0.8751], ["N", "2i", 0.1431, 0.0415, 0.0645], ["N", "2i", 0.231, 0.635, 0.8067], ["S", "2i", 0.0693, 0.7515, 0.8812], ["I", "2i", 0.2941, 0.4341, 0.1853], ["I", "2i", 0.4269, 0.0672, 0.3007], ["I", "2i", 0.4602, 0.2967, 0.5802]], "relaxed_in": "r²SCAN+rVV10", "starting_structure": "a measured one from the Crystallography Open Database"}, "ground_state": {"method": "r²SCAN+rVV10", "program": "our DFT code", "energy_above_hull_meV_per_atom": 181, "magnetic_order": "none"}, "notes_on_the_results": {"notes": ["What a shell has below the lowest energy that is counted, as in the 2s bands of N, O and F, is left out, so its count can be short. That limit may run through a band here, so the marks and centres of H 1s may depend on it.", "The remaining notes are on the crystal's structure and ground state.", "The ground state's band edges weren't searched for again with spin–orbit coupling, so its gap with that may be too wide."]}, "run_times": {"this_property": ["Our DFT code, r²SCAN+rVV10 single point with density of states (68 atoms, 36 k-points, 245-point k-mesh for the density of states): 6.7 min on 16 vCPUs (Intel Xeon)."]}}